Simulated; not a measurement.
{"formula": "Pd6PtAu", "space_group": "C2/m", "property": "magnetic moments under pressure", "method": {"name": "r²SCAN, from cells of slightly less and more volume with the shape and atoms relaxed, at 0 K", "program": "dft", "known_error": "In our tests of r²SCAN on three strongly magnetic metals, the net moment's fall with pressure was within 12% of the measured one in two of them, but three times too small in YFe₂, and in 29 crystals whose d ln m/d ln V was 1 or more, another meta-GGA found no magnetic order in half, and typically differed by a factor of two in the rest."}, "notes": ["The values leave out spin–orbit coupling.", "The remaining notes are on the crystal's structure and ground state.", "The magnetic orders were compared without spin–orbit coupling, which is strong on Pt, and can change which is lowest."], "caution": "The crystal's structure or ground state is in some doubt; see the notes after the results.", "structure": {"cell": {"a": 8.822, "b": 3.936, "c": 7.873, "beta": 116.42}, "sites": [["Pd", "4i", 0.249, 0, 0.3723], ["Pd", "4i", 0.2494, 0, 0.8772], ["Pd", "4i", 0.4984, 0, 0.7546], ["Pt", "2a", 0, 0, 0], ["Au", "2c", 0, 0, 0.5]], "relaxed_in": "r²SCAN", "starting_structure": "a calculated one from the Alexandria database"}, "values": {"log_moment_slope_with_log_volume": 1.24, "hydrostatic_bulk_modulus_GPa": 188}, "ground_state": {"method": "r²SCAN", "program": "dft", "energy_above_hull_meV_per_atom": 8, "magnetic_order": "ferromagnetic"}, "notes_on_the_results": {"notes": ["With 2% less and more volume (steps of 0.02 in ln V), and the shape and atoms relaxed, in the same magnetic order, the pressure changes by +3.96 and −3.55 GPa, which is a bulk modulus of 188 GPa. Each 1% of volume changes a by 0.33%, b by 0.33% and c by 0.33%, and the angles too.", "The integral of the spin density's size, which is 0.36 μB per atom, changes by −2.94% when squeezed and by +2.01% when stretched, so d ln m/d ln V is 1.24. The net moment changes by −0.070 and +0.045 μB per formula unit.", "The remaining notes are on the crystal's structure and ground state.", "DFT often gives a metal weak moments that the real one lacks, so this one's may not be real.", "Spin–orbit coupling takes the ground state's largest spin moment from 0.53 to 0.32 μB."]}, "run_times": {"this_property": ["r²SCAN relaxation in a fixed cell, 9 runs (8 atoms, 800 k-points, spin-polarised): from 41 s (1 step) to 90 s (3 steps) on 16 vCPUs (Intel Xeon), summing to 10 min."]}}